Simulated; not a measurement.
{"formula": "InAl3P4", "space_group": "P-43m", "property": "a dopant's or impurity's charge states, levels and formation energy", "of": {"defect": "Pt on In's site"}, "series": ["Guests on In's site in InAl3P4 (P-43m)", "Pt on In's site in different crystals"], "results": {"r²SCAN": {"method": {"name": "r²SCAN supercell at one k-point, searched from several starting structures in PBEsol, corrected for its size, and set against HSE06's band edges, with the energies of the states that are stable or nearly so from a larger supercell of 96 atoms", "program": "VASP 6.6.1 for the supercells and the alignment of the band edges, and our DFT code for the host's permittivities, gap in HSE06 and competing phases, with our own scripts for the search, the relaxations and the size correction", "known_error": "As it's run here, against 33 measured levels of 4d and 5d metals on a site (21 in Si or Ge), this method was 0.18 eV off on average, or 14% of the gap (35% at worst), and mostly too high, where guessing mid-gap is 26% off. Any that it didn't find in the gap (5) count as at its edge. That passed our mark. The tests of the method as it's run here weren't blind: the calculation, and our rules for which values count, were refined after results on those cases had been seen, though nothing was fitted to them. Formation energies were checked only for 8 interstitial 3d metals in Si, and were 0.43 eV (16%) from measured ones on average, and mostly too low.", "formation_energies": "They are VASP's, all shifted by under 0.01 eV, which is our DFT code's difference from it on single points at a charge of 0, each with its own elements. That is because VASP's PAW files here are lighter."}, "values": {"host_band_gap_in_HSE06_eV": 2.4, "stable_charges": [2, 1, 0, -1, -2], "transition_levels": [{"charges": "+2/+1", "above_valence_band_eV": 0.2, "below_conduction_band_eV": 2.2}, {"charges": "+1/0", "above_valence_band_eV": 0.66, "below_conduction_band_eV": 1.75}, {"charges": "0/-1", "above_valence_band_eV": 1.42, "below_conduction_band_eV": 0.99}, {"charges": "-1/-2", "above_valence_band_eV": 1.94, "below_conduction_band_eV": 0.46}], "formation_energy_with_fermi_level_at_valence_band_top_eV": {"+2": 2.01, "+1": 2.21, "0": 2.87, "-1": 4.28, "-2": 6.22, "-3": 8.74}, "formation_energy_with_fermi_level_in_mid_gap_eV": 2.87, "growth_for_these_energies": {"favours_the_defect": "most", "chemical_potentials_from_elements_at_0_K_eV": {"Pt": -1.34, "In": -0.24}, "in_equilibrium_with": ["the phases into which the crystal would decompose, in its place", "solid InP from the Materials Project", "solid PtIn₂ from the Materials Project", "solid PtP₂ from the Materials Project"]}, "unpaired_electrons": {"+2": 1, "+1": null, "0": null, "-1": null, "-2": 1}}, "bader_charges": {"method": "Bader's partition of r²SCAN's density in our DFT code, on VASP's structures and spins, in units of e. They are usually much smaller than formal charges.", "by_the_cell's_charge": {"+2": {"guest": -0.23, "atom_that_it_replaces": 0.95, "nearest_neighbours": [{"element": "P", "count": 4, "mean_charge": -1.3, "in_the_perfect_crystal": -1.89}]}, "+1": {"guest": -0.24, "atom_that_it_replaces": 0.95, "nearest_neighbours": [{"element": "P", "count": 4, "mean_charge": -1.43, "in_the_perfect_crystal": -1.89}]}, "0": {"guest": -0.22, "atom_that_it_replaces": 0.95, "nearest_neighbours": [{"element": "P", "count": 4, "mean_charge": -1.59, "in_the_perfect_crystal": -1.89}]}, "−1": {"guest": -0.29, "atom_that_it_replaces": 0.95, "nearest_neighbours": [{"element": "P", "count": 4, "mean_charge": -1.71, "in_the_perfect_crystal": -1.89}]}, "−2": {"guest": -0.4, "atom_that_it_replaces": 0.95, "nearest_neighbours": [{"element": "P", "count": 4, "mean_charge": -1.82, "in_the_perfect_crystal": -1.89}]}}}, "second_code": {"method": "Our DFT code repeated the stable states in r²SCAN as single points on VASP's structures and spins, with its own PAW files and its own energies of the elements. It then searched each for a lower electronic state, with the spin free and the atoms held. The structures, the band edges, any change in a larger supercell and any hydrogen-like estimate are taken from the first calculation, so those aren't checked.", "levels_above_valence_band": {"(+2/+1)": {"VASP_eV": 0.2, "dft_eV": 0.21, "difference_as_percent_of_the_gap": 0.3}, "(+1/0)": {"VASP_eV": 0.66, "dft_eV": 0.66, "difference_as_percent_of_the_gap": 0.2}, "(0/−1)": {"VASP_eV": 1.42, "dft_eV": 1.42, "difference_as_percent_of_the_gap": 0.0}, "(−1/−2)": {"VASP_eV": 1.94, "dft_eV": 1.94, "difference_as_percent_of_the_gap": -0.1}}, "formation_energy_from_the_elements_in_mid_gap": {"VASP_eV": 1.77, "dft_eV": 1.76, "difference_as_percent": -0.2}, "search_by_charge": {"+2": "It found no state more than 0.05 eV lower.", "+1": "It found no state more than 0.05 eV lower.", "0": "It found no state more than 0.05 eV lower.", "−1": "It found no state more than 0.05 eV lower.", "−2": "It found no state more than 0.05 eV lower."}}, "g0w0": {"method": "Our DFT code ran G₀W₀ from r²SCAN, without spin–orbit coupling, on the host's own cell, with a k-mesh of 3×3×3, and on the defect's closed shells, with the supercell's 48 sites and one k-point. A closed shell's quasiparticle gives the level with the atoms held, and our own code corrects that for the cell's size, taking its charge as a point. VASP's energy of the relaxation that follows is added where an electron leaves, and subtracted where one arrives. A level that takes several electrons at once is the mean of its steps. These levels weren't converged in the cell's size or checked against measurements, and a d or f level can depend strongly on the functional from which G₀W₀ starts.", "host's_gap_eV": 2.68, "levels": {"(+2/+1)": {"r²SCAN's_level_as_percent_of_HSE06's_gap": 8, "doubt": "Our DFT code warned of this quasiparticle, or it mixes several of r²SCAN's orbitals.", "G₀W₀'s_level_above_its_valence_band_eV": 0.28, "as_percent_of_its_gap": 11, "steps": [{"from_charge": 1, "to_charge": 2, "G₀W₀'s_level_with_the_atoms_held_eV": -0.03, "r²SCAN's_relaxation_energy_eV": 0.17, "change_in_a_larger_supercell_eV": 0.14}]}}}}, "HSE06": {"method": {"name": "HSE06 supercell at one k-point, with the atoms relaxed from where r²SCAN left them after a search in PBEsol, and corrected for its size, with r²SCAN's changes of energy in a larger supercell of 96 atoms", "program": "Our DFT code, after the semilocal runs in VASP 6.6.1, with our own scripts for the search, the relaxations and the size correction", "known_error": "As it's run here, against 33 measured levels of 4d and 5d metals on a site (21 in Si or Ge), this method was 0.12 eV off on average, or 10% of the gap (32% at worst), and mostly too high, where guessing mid-gap is 26% off. Any that it didn't find in the gap (6) count as at its edge. That passed our mark. The tests of the method as it's run here weren't blind: the calculation, and our rules for which values count, were refined after results on those cases had been seen, though nothing was fitted to them."}, "values": {"host_band_gap_eV": 2.4, "stable_charges": [2, 1, 0, -1, -2], "transition_levels": [{"charges": "+2/+1", "above_valence_band_eV": 0.01, "below_conduction_band_eV": 2.39}, {"charges": "+1/0", "above_valence_band_eV": 0.55, "below_conduction_band_eV": 1.85}, {"charges": "0/-1", "above_valence_band_eV": 1.35, "below_conduction_band_eV": 1.05}, {"charges": "-1/-2", "above_valence_band_eV": 1.86, "below_conduction_band_eV": 0.54}], "capture_of_a_carrier": {"charge_before": -1, "captures": "hole", "zero_phonon_line_eV": 1.35, "relaxation_energy_eV": 0.23, "mean_phonon_energy_meV": 35, "huang_rhys_factor": 6.6, "classical_barrier_to_nonradiative_capture_eV": 1.36, "emission_peak_if_radiative_eV": 1.12, "emission_width_at_300_K_eV": 0.27}}}, "DD-RSH-CAM": {"method": {"name": "DD-RSH-CAM supercell at one k-point, with the atoms relaxed from where r²SCAN left them after a search in PBEsol, and also from where the other hybrid did, and corrected for its size, with r²SCAN's changes of energy in a larger supercell of 96 atoms", "program": "Our DFT code, after the semilocal runs in VASP 6.6.1, with our own scripts for the search, the relaxations and the size correction", "known_error": "As it's run here, against 31 measured levels of 4d and 5d metals on a site (21 in Si or Ge), this method was 0.17 eV off on average, or 13% of the gap (32% at worst), and mostly too high, where guessing mid-gap is 25% off. Any that it didn't find in the gap (6) count as at its edge. That passed our mark. It gave no value for 2 more. The tests of the method as it's run here weren't blind: the calculation, and our rules for which values count, were refined after results on those cases had been seen, though nothing was fitted to them."}, "values": {"host_band_gap_eV": 2.55, "stable_charges": [2, 1, 0, -1, -2], "transition_levels": [{"charges": "+2/+1", "above_valence_band_eV": 0.11}, {"charges": "+1/0", "above_valence_band_eV": 0.65, "below_conduction_band_eV": 1.9}, {"charges": "0/-1", "above_valence_band_eV": 1.4, "below_conduction_band_eV": 1.15}, {"charges": "-1/-2", "above_valence_band_eV": 1.97, "below_conduction_band_eV": 0.58}], "capture_of_a_carrier": {"charge_before": -1, "captures": "hole", "zero_phonon_line_eV": 1.4, "relaxation_energy_eV": 0.29, "mean_phonon_energy_meV": 34, "huang_rhys_factor": 8.6, "classical_barrier_to_nonradiative_capture_eV": 1.06, "emission_peak_if_radiative_eV": 1.11, "emission_width_at_300_K_eV": 0.31}}}}, "formation_energy_from_the_elements_in_mid_gap": {"about": "The guest comes from its element at 0 K, and any atom that it replaces returns to its own, so no compound limits their chemical potentials. The Fermi level is in the middle of HSE06's gap, and each method has its own lowest charge there. The elements have r²SCAN's structures and magnetic orders in each method, but for weak moments and moves worth under 0.05 eV, and any change that r²SCAN found in a larger supercell is added in each. Unless it's noted otherwise, the r²SCAN and rev-vdW-DF2 values are VASP's, shifted by our DFT code's difference from it on single points in r²SCAN. The HSE06 value comes from the same code and supercells as its levels, with no dispersion forces. The rev-vdW-DF2 value comes from single points in VASP on r²SCAN's structures and spins, at each charge within 0.5 eV of the lowest in r²SCAN. HSE06's and rev-vdW-DF2's formation energies haven't been checked against measurements. HSE06's value rests on elemental Pt, and a hybrid is poorly suited to a metal with partly filled d bands.", "r²SCAN": {"program": "VASP, shifted towards our DFT code", "charge": 0, "energy_eV": 1.76}, "HSE06": {"program": "our DFT code", "charge": 0, "energy_eV": 1.62, "by_charge_with_fermi_level_at_valence_band_top_eV": {"+2": 1.06, "+1": 1.07, "0": 1.62, "−1": 2.97, "−2": 4.83}}, "rev-vdW-DF2": {"program": "VASP, shifted towards our DFT code", "charge": 0, "energy_eV": 1.62}, "agreement": {"on_the_sign": "they agree", "spread_eV": 0.14, "spread_as_percent_of_the_mean_size": 8}}, "explaining_quantities": {"about": "These are for the first supercell, and the charges that came out stable, except those whose energy is only an estimate. Each functional relaxes from the last one's structure, and stops once it's predicted to gain under 8 meV more (16 in r²SCAN, after its first step), so distances may be a few hundredths of an Å off its own minimum, or still the last one's. One k-point can split bonds that should be equal, by as much as 6% for a soft centre in a narrow gap, and so a splitting of that size doesn't show a real distortion. A guest's move off its site may be false too. Orbitals are Kohn–Sham ones at the supercell's one k-point, which misses the band edges, and count from that functional's own valence-band top with no correction for the cell's charge, so they aren't transition levels. The nearest atoms needn't all be bonded.", "host_band_edges_on_r²SCAN's_structure_with_the_mean_potentials_aligned": {"r²SCAN": {"valence_band_top_eV": 0.0, "conduction_band_bottom_eV": 2.06}, "HSE06": {"valence_band_top_eV": -0.28, "conduction_band_bottom_eV": 2.12}}, "host_static_permittivity_in_r²SCAN_principal_values": [10.2, 10.2, 10.2], "r²SCAN": {"moments_and_shares": "within VASP's atomic spheres", "nearest_atoms_of_the_replaced_atom_Å": {"P": [2.52, 2.52, 2.52, 2.52]}, "by_charge": {"+2": {"nearest_atoms_Å": {"P": [2.34, 2.34, 2.35, 2.35]}, "guest_off_its_site_Å": 0.04, "largest_move_of_a_host_atom_Å": 0.22, "the_cell's_moment_μB": 1, "moment_on_the_guest_μB": 0.25, "highest_filled_orbital": {"eV": -0.12, "percent_on_the_guest": 36}, "lowest_empty_orbital": {"eV": 0.26, "percent_on_the_guest": 43}}, "+1": {"is_settled": false, "nearest_atoms_Å": {"P": [2.34, 2.34, 2.35, 2.35]}, "guest_off_its_site_Å": 0.13, "largest_move_of_a_host_atom_Å": 0.27, "the_cell's_moment_μB": 0, "highest_filled_orbital": {"eV": 0.14, "percent_on_the_guest": 43}, "lowest_empty_orbital": {"eV": 0.61, "percent_on_the_guest": 45}}, "0": {"is_settled": false, "nearest_atoms_Å": {"P": [2.38, 2.38, 2.38, 2.38]}, "guest_off_its_site_Å": 0.0, "largest_move_of_a_host_atom_Å": 0.15, "the_cell's_moment_μB": 3, "moment_on_the_guest_μB": 0.9, "highest_filled_orbital": {"eV": 0.37, "percent_on_the_guest": 44}, "lowest_empty_orbital": {"eV": 0.96, "percent_on_the_guest": 53}}, "-1": {"is_settled": false, "nearest_atoms_Å": {"P": [2.36, 2.36, 2.39, 2.39]}, "guest_off_its_site_Å": 0.15, "largest_move_of_a_host_atom_Å": 0.22, "the_cell's_moment_μB": 2, "moment_on_the_guest_μB": 0.66, "highest_filled_orbital": {"eV": 0.82, "percent_on_the_guest": 48}, "lowest_empty_orbital": {"eV": 1.41, "percent_on_the_guest": 56}}, "-2": {"nearest_atoms_Å": {"P": [2.37, 2.37, 2.37, 2.37]}, "guest_off_its_site_Å": 0.01, "largest_move_of_a_host_atom_Å": 0.18, "the_cell's_moment_μB": 1, "moment_on_the_guest_μB": 0.35, "highest_filled_orbital": {"eV": 1.28, "percent_on_the_guest": 58}, "lowest_empty_orbital": {"eV": 1.73, "percent_on_the_guest": 58}}}}, "HSE06": {"moments_and_shares": "Hirshfeld's and Voronoi's, in our DFT code", "nearest_atoms_of_the_replaced_atom_Å": {"P": [2.52, 2.52, 2.52, 2.52]}, "by_charge": {"+2": {"nearest_atoms_Å": {"P": [2.32, 2.33, 2.33, 2.33]}, "guest_off_its_site_Å": 0.06, "largest_move_of_a_host_atom_Å": 0.23, "the_cell's_moment_μB": 1, "moment_on_the_guest_μB": 0.28, "highest_filled_orbital": {"eV": -0.23, "percent_on_the_guest": 17}, "lowest_empty_orbital": {"eV": 0.59, "percent_on_the_guest": 25}}, "+1": {"nearest_atoms_Å": {"P": [2.33, 2.33, 2.34, 2.34]}, "guest_off_its_site_Å": 0.14, "largest_move_of_a_host_atom_Å": 0.3, "the_cell's_moment_μB": 0, "highest_filled_orbital": {"eV": -0.02, "percent_on_the_guest": 20}, "lowest_empty_orbital": {"eV": 1.04, "percent_on_the_guest": 27}}, "0": {"nearest_atoms_Å": {"P": [2.33, 2.33, 2.37, 2.37]}, "guest_off_its_site_Å": 0.18, "largest_move_of_a_host_atom_Å": 0.27, "the_cell's_moment_μB": 1, "moment_on_the_guest_μB": 0.36, "highest_filled_orbital": {"eV": 0.37, "percent_on_the_guest": 24}, "lowest_empty_orbital": {"eV": 1.4, "percent_on_the_guest": 31}}, "-1": {"nearest_atoms_Å": {"P": [2.35, 2.35, 2.39, 2.39]}, "guest_off_its_site_Å": 0.16, "largest_move_of_a_host_atom_Å": 0.23, "the_cell's_moment_μB": 2, "moment_on_the_guest_μB": 0.78, "highest_filled_orbital": {"eV": 0.76, "percent_on_the_guest": 27}, "lowest_empty_orbital": {"eV": 1.87, "percent_on_the_guest": 34}}, "-2": {"nearest_atoms_Å": {"P": [2.36, 2.36, 2.36, 2.37]}, "guest_off_its_site_Å": 0.01, "largest_move_of_a_host_atom_Å": 0.19, "the_cell's_moment_μB": 1, "moment_on_the_guest_μB": 0.41, "highest_filled_orbital": {"eV": 1.21, "percent_on_the_guest": 29}, "lowest_empty_orbital": {"eV": 2.23, "percent_on_the_guest": 34}}}}, "DD-RSH-CAM": {"moments_and_shares": "Hirshfeld's and Voronoi's, in our DFT code", "nearest_atoms_of_the_replaced_atom_Å": {"P": [2.52, 2.52, 2.52, 2.52]}, "by_charge": {"+2": {"nearest_atoms_Å": {"P": [2.32, 2.32, 2.33, 2.33]}, "guest_off_its_site_Å": 0.06, "largest_move_of_a_host_atom_Å": 0.24, "the_cell's_moment_μB": 1, "moment_on_the_guest_μB": 0.28, "highest_filled_orbital": {"eV": -0.25, "percent_on_the_guest": 16}, "lowest_empty_orbital": {"eV": 0.8, "percent_on_the_guest": 24}}, "+1": {"nearest_atoms_Å": {"P": [2.33, 2.33, 2.34, 2.34]}, "guest_off_its_site_Å": 0.14, "largest_move_of_a_host_atom_Å": 0.31, "the_cell's_moment_μB": 0, "highest_filled_orbital": {"eV": -0.05, "percent_on_the_guest": 18}, "lowest_empty_orbital": {"eV": 1.25, "percent_on_the_guest": 26}}, "0": {"nearest_atoms_Å": {"P": [2.37, 2.37, 2.37, 2.37]}, "guest_off_its_site_Å": 0.01, "largest_move_of_a_host_atom_Å": 0.16, "the_cell's_moment_μB": 3, "moment_on_the_guest_μB": 1.07, "highest_filled_orbital": {"eV": 0.22, "percent_on_the_guest": 22}, "lowest_empty_orbital": {"eV": 1.62, "percent_on_the_guest": 30}}, "-1": {"nearest_atoms_Å": {"P": [2.36, 2.36, 2.39, 2.39]}, "guest_off_its_site_Å": 0.17, "largest_move_of_a_host_atom_Å": 0.24, "the_cell's_moment_μB": 2, "moment_on_the_guest_μB": 0.81, "highest_filled_orbital": {"eV": 0.71, "percent_on_the_guest": 24}, "lowest_empty_orbital": {"eV": 2.12, "percent_on_the_guest": 33}}, "-2": {"nearest_atoms_Å": {"P": [2.36, 2.36, 2.37, 2.37]}, "guest_off_its_site_Å": 0.01, "largest_move_of_a_host_atom_Å": 0.19, "the_cell's_moment_μB": 1, "moment_on_the_guest_μB": 0.43, "highest_filled_orbital": {"eV": 1.16, "percent_on_the_guest": 27}, "lowest_empty_orbital": {"eV": 2.48, "percent_on_the_guest": 34}}}}}, "structure": {"host": {"relaxed_in": "r²SCAN", "relaxed_by": "our DFT code", "cell": {"a": 5.579}, "sites": [["In", "1a", 0, 0, 0], ["Al", "3c", 0, 0.5, 0.5], ["P", "4e", 0.261, 0.261, 0.261]], "starting_structure": "an ordered model of a disordered alloy, made by putting other elements into a structure from the Materials Project or the Crystallography Open Database and relaxing it with the learned potential PET-OMat"}, "defect_in_r²SCAN": {"supercell_vectors_Å": [[-5.579, -5.579, 5.579], [-5.579, 5.579, 5.579], [-5.579, 0.0, -11.159]], "the_16_nearest_atoms_from_the_guest_by_charge_Å": {"+2": [["P", 1.37, 1.37, 1.31], ["P", -1.39, 1.37, -1.29], ["P", 1.44, -1.26, -1.36], ["P", -1.44, -1.25, 1.37], ["Al", -0.07, -2.69, -2.74], ["Al", 0.07, -2.69, 2.75], ["Al", -2.81, -2.72, -0.05], ["Al", 2.82, -2.72, 0.05], ["Al", 0.03, 2.8, -2.76], ["Al", -0.04, 2.8, 2.77], ["Al", -2.82, -0.02, -2.76], ["Al", 2.81, -0.02, 2.77], ["Al", 2.81, 2.83, -0.08], ["Al", -2.81, 2.83, 0.08], ["Al", 2.83, 0.11, -2.82], ["Al", -2.83, 0.11, 2.82]], "+1, not settled": [["P", 1.51, -1.14, -1.37], ["P", -1.52, -1.12, 1.39], ["P", 1.39, 1.41, 1.27], ["P", -1.43, 1.42, -1.22], ["Al", -0.06, -2.56, -2.69], ["Al", 0.03, -2.55, 2.72], ["Al", 2.84, -2.62, 0.03], ["Al", -2.85, -2.61, 0.01], ["Al", -0.01, 2.83, -2.69], ["Al", -2.83, 0.08, -2.72], ["Al", 2.81, 0.08, 2.75], ["Al", -0.03, 2.84, 2.72], ["Al", 2.86, 0.17, -2.82], ["Al", 2.8, 2.89, -0.06], ["Al", -2.83, 2.9, 0.09], ["Al", -2.88, 0.17, 2.85]], "0, not settled": [["P", 1.37, 1.38, 1.37], ["P", -1.37, 1.38, -1.37], ["P", 1.38, -1.37, -1.38], ["P", -1.38, -1.37, 1.38], ["Al", 0.01, -2.76, 2.76], ["Al", -0.01, -2.76, -2.76], ["Al", 2.76, -2.76, 0.01], ["Al", -2.76, -2.76, -0.01], ["Al", 2.77, -0.01, 2.76], ["Al", -2.77, -0.01, -2.76], ["Al", -0.01, 2.77, 2.76], ["Al", -2.76, 2.77, 0.02], ["Al", 0.01, 2.77, -2.77], ["Al", 2.77, 2.77, -0.02], ["Al", -2.77, 0.02, 2.78], ["Al", 2.77, 0.02, -2.78]], "-1, not settled": [["P", 1.46, -1.18, -1.42], ["P", -1.46, -1.17, 1.44], ["P", -1.36, 1.48, -1.31], ["P", 1.34, 1.47, 1.33], ["Al", 0.02, -2.57, -2.73], ["Al", -0.03, -2.57, 2.75], ["Al", 2.77, -2.59, -0.02], ["Al", -2.78, -2.58, 0.04], ["Al", -2.76, 0.16, -2.72], ["Al", 2.75, 0.16, 2.75], ["Al", -0.01, 2.87, -2.72], ["Al", 2.81, 0.15, -2.8], ["Al", 0.0, 2.87, 2.74], ["Al", 2.74, 2.88, 0.01], ["Al", -2.81, 0.15, 2.82], ["Al", -2.75, 2.89, 0.02]], "-2": [["P", -1.4, -1.29, 1.4], ["P", 1.4, -1.3, -1.4], ["P", -1.4, 1.3, -1.4], ["P", 1.39, 1.31, 1.41], ["Al", 2.72, 2.7, 0.03], ["Al", 2.74, -2.7, -0.04], ["Al", -0.03, 2.7, -2.73], ["Al", -2.74, 2.7, -0.02], ["Al", -2.75, -2.7, 0.04], ["Al", 0.02, 2.71, 2.74], ["Al", 0.04, -2.7, -2.74], ["Al", -0.05, -2.7, 2.75], ["Al", 2.77, 0.04, 2.79], ["Al", -2.78, 0.03, -2.78], ["Al", 2.79, -0.03, -2.79], ["Al", -2.8, -0.03, 2.79]]}}}, "notes": {"on all the methods": ["Charges from +3 to −3 were calculated, in a supercell of 48 atoms whose images lie 9.7 Å apart. There, at one mean-value k-point, away from Γ, VASP relaxed 61 defect structures with PBEsol, and then, with r²SCAN, the best at each charge that the defect held. A relaxation stops, often at its first step in the second functional, once it is predicted to gain under 4 meV more in the first or 8 meV in the second (16 after its first step), and that gain is counted. One that runs out of steps may have up to 50 meV left. The size correction (after Kumagai and Oba) uses a static permittivity of 10.2. Of the structures in PBEsol, 36 began from random distortions, at charges of +3, +2, +1, 0, −1, −2 and −3. Where PBEsol left other forms near the best there, the lowest few were relaxed in r²SCAN too. That stage found no clearly lower state that is counted.", "Only the nearest neighbours are listed, so longer bonds may be left out.", "Every value leaves out spin–orbit coupling, which in r²SCAN narrows the host's gap by 0.04 eV (2%). It is strong in the 5d shell of Pt, so any level or spin that involves that shell is less sure.", "The host was relaxed with its symmetry kept. On a coarser k-mesh that both codes took, VASP's gap with the supercell's PAW files differs from our DFT code's in HSE06 by +0.001 eV (+0.1%), and in DD-RSH-CAM by +0.004 eV (+0.1%).", "DD-RSH-CAM's share of exact exchange comes from the electronic permittivity in r²SCAN, and wasn't made self-consistent. Fitted to the screening in the random-phase approximation on r²SCAN's bands, its inverse range is 1.23 Å⁻¹.", "The search can still miss a lower structure. In 91 settled defects of a random sample, twelve further random starting structures at each charge that they held lowered the least energy at some Fermi level by over 0.1 eV in 11, in r²SCAN's first supercell. The median of those falls was 0.4 eV (17% of the gap), and the largest 1.9 eV. Counting unstable charges too, 27 of 424 states fell by over 0.1 eV. This record's values include no such further random structures.", "To scale any error here, 0.1 eV is 4.2% of this crystal's gap in HSE06. The tests and other runs of ours that the methods' notes cite mostly used earlier builds of the programs."], "on r²SCAN": ["Aligned by the mean electrostatic potential, HSE06's valence-band top lies 0.28 eV below r²SCAN's, and its conduction-band bottom 0.06 eV above r²SCAN's, whose gap is 2.06 eV with the supercell's settings. Unless it is said below, a deep level stays put while those edges move, so its depth changes by that edge's shift.", "With r²SCAN, VASP also relaxed the states that are stable or nearly so in a larger supercell, of 96 atoms whose images lie 13.7 Å apart, and corrected them likewise. That changed their energies by −0.23 eV at +2, −0.09 eV at +1, −0.08 eV at 0, +0.03 eV at −1, −0.07 eV at −2 and −0.18 eV at −3. The results include those changes, while the structures and the relaxation that follows a capture are the first cell's. Any other charge takes the change of the nearest one that was repeated. Counting from the valence-band top, the first cell alone gave (+2/+1) at 0.06 eV; (+1/0) at 0.64 eV; (0/−1) at 1.31 eV; (−1/−2) at 2.04 eV. A still larger cell might move (+2/+1) and (0/−1) by up to as much again, either way.", "At a charge of +1, it has 4 P at 2.35 Å, where In had 4 P at 2.52 Å. At a charge of 0, with three unpaired electrons and 51% of the atoms' spin on one Pt, it has 4 P at 2.38 Å, where In had 4 P at 2.52 Å. At a charge of +2, with one unpaired electron and 44% of the atoms' spin on one Pt, it has 4 P at 2.34 Å, where In had 4 P at 2.52 Å. At a charge of −1, with two unpaired electrons and 56% of the atoms' spin on one Pt, it has 4 P at 2.36 to 2.39 Å, where In had 4 P at 2.52 Å. At a charge of −2, with one unpaired electron and 60% of the atoms' spin on one Pt, it has 4 P at 2.37 Å, where In had 4 P at 2.52 Å.", "These energies put the crystal 12 meV per atom above its competing phases of other formulas, which is within the functional's error, so it is taken as level with them, which narrows the chemical potentials' range or fixes them.", "Of that relaxation, 0.06 eV is the correction for the cell's size, mostly for the ions' polarisation beyond it. The motion and its forces are only those within the cell. By the forces that set off that motion, the phonons' mean energy is 33 meV, and so the Huang–Rhys factor is 6.9. That makes the band 0.21 eV wide at half its height in the cold, and 0.27 eV at 300 K. The two states' parabolas cross 1.5 eV up, which is the classical barrier to capture without light. Any error in HSE06's gap passes into these energies. Stiff modes rule the phonons' mean energy, so the Huang–Rhys factor is a lower bound. This isn't the light of a transition within Pt's own d or f shells, which wasn't calculated. In our tests of an earlier version of this method in GaN, emission peaks were 0.15 to 0.9 eV too low, or 4 to 26% of its gap.", "Where Pt has a partly filled d or f shell, its levels are less sure, since r²SCAN misplaces such a shell. The spin isn't settled, since in the first supercell, with two unpaired electrons the charge of +1 lies only about 0.05 eV higher than with none; and with one unpaired electron the charge of 0 lies only about 0.01 eV higher than with three; and with no unpaired electrons the charge of −1 lies only about 0.02 eV higher than with two. That near the valence-band top, and at so high a charge, (+2/+1) may not lie in the gap at all, given the error of the correction for the cell's size.", "At a charge of +3, where it isn't stable, the last carriers may be the band's own, which only so small a cell holds near the defect. The size correction reaches 1.8 eV in the first supercell, so the energy at a charge of −3 is less sure. The level (+2/+1) lies inside r²SCAN's own valence band, and would leave the gap if it moved with that edge to HSE06's. HSE06 often makes so wide a gap too narrow, by a few tenths of an eV or, in the widest, by over 2 eV, so levels may lie further from one edge or both than is given, and one just inside the true gap may be missed. The edges' error also passes into the formation energies of charged states, and of those with a shallow or localised carrier.", "The chemical potentials rest on energies at 0 K in r²SCAN, by our DFT code, of the elements, the host and any competing phases, each relaxed within its symmetry and searched for lower magnetic states in small cells. Those phases were picked from lists of known and predicted crystals by earlier calculations and learned potentials' estimates, so one may have been missed. Unmeasured cells that seem to be only the host with a little of the guest weren't counted."], "on HSE06": ["Our DFT code then relaxed the perfect cell and ten of the defect's structures in HSE06, on the same lattice. The perfect cell's atoms moved by up to 0.01 Å, which gained 0.00 eV, and the defect's structures were given the same moves beforehand. The valence-band top and the gap of 2.40 eV are HSE06's by our DFT code for the crystal's own cell, whose atoms were relaxed likewise, but on a k-mesh and with its symmetry kept. That hardly changed the gap.", "At each structure's end our DFT code searched for a lower electronic state, with the net spin free. The atoms were held in that search, so it can miss a state that is lower only once they have moved. For the states that count it found none more than 0.03 eV lower.", "With r²SCAN, VASP also relaxed the states that are stable or nearly so in a larger supercell, of 96 atoms whose images lie 13.7 Å apart, and corrected them likewise. That changed their energies by −0.23 eV at +2, −0.09 eV at +1, −0.08 eV at 0, +0.03 eV at −1, −0.07 eV at −2 and −0.18 eV at −3. HSE06 wasn't run in that cell, and its energies at those charges are given the same changes. A still larger cell might move a level by up to as much again, either way. Any other charge takes the change of the nearest one that was repeated.", "As the Fermi level rises through the gap, the defect's charge goes from +2 to +1, then 0, then −1, then −2. (+2/+1) lies 0.01 eV above the valence-band top and 2.39 eV below the conduction-band bottom. (+1/0) lies 0.55 eV above the valence-band top and 1.85 eV below the conduction-band bottom. (0/−1) lies 1.35 eV above the valence-band top and 1.05 eV below the conduction-band bottom. (−1/−2) lies 1.86 eV above the valence-band top and 0.54 eV below the conduction-band bottom.", "At a charge of +1, it has 4 P at 2.34 Å, where In had 4 P at 2.52 Å. At a charge of +2, with one unpaired electron and 57% of the atoms' spin on one Pt and two P, it has 4 P at 2.33 Å, where In had 4 P at 2.52 Å. At a charge of 0, with one unpaired electron and 65% of the atoms' spin on one Pt and two P, it has 4 P at 2.33 to 2.37 Å, where In had 4 P at 2.52 Å. At a charge of −1, with two unpaired electrons and 39% of the atoms' spin on one Pt, it has 4 P at 2.35 to 2.39 Å, where In had 4 P at 2.52 Å. At a charge of −2, with one unpaired electron and 41% of the atoms' spin on one Pt, it has 4 P at 2.36 Å, where In had 4 P at 2.52 Å.", "The defect's own relaxation in HSE06 gained 0.01 eV at +3, 0.01 eV at +2, 0.01 eV at +1, 0.01 eV at 0, 0.00 eV at −1, 0.00 eV at −2 and 0.00 eV at −3.", "At a charge of −1 the defect can capture a hole from the valence-band top, which frees 1.35 eV. The atoms then move, by 2.0 amu^½ Å in mass-weighted distance, and give 0.23 eV to phonons, so the emission peaks at 1.12 eV. Of that relaxation, 0.05 eV is the correction for the cell's size, mostly for the ions' polarisation beyond it. The motion and its forces are only those within the cell. By the forces that set off that motion, the phonons' mean energy is 35 meV, and so the Huang–Rhys factor is 6.6. That makes the band 0.21 eV wide at half its height in the cold, and 0.27 eV at 300 K. The two states' parabolas cross 1.4 eV up, which is the classical barrier to capture without light. Any error in HSE06's gap passes into these energies. Stiff modes rule the phonons' mean energy, so the Huang–Rhys factor is a lower bound. This isn't the light of a transition within Pt's own d or f shells, which wasn't calculated. This hybrid's light, as it's calculated here, wasn't checked against measurement.", "Where Pt has a partly filled d or f shell, its levels are less sure, since its starting structures and spins come from semilocal functionals, and a hybrid too can misplace such a shell. That near the valence-band top, and at so high a charge, (+2/+1) may not lie in the gap at all, given the error of the correction for the cell's size.", "HSE06 often makes so wide a gap too narrow, by a few tenths of an eV or, in the widest, by over 2 eV, so levels may lie further from one edge or both than is given, and one just inside the true gap may be missed."], "on DD-RSH-CAM": ["Our DFT code then relaxed the perfect cell and eleven of the defect's structures in DD-RSH-CAM, on the same lattice. The perfect cell's atoms hardly moved. The valence-band top and the gap of 2.55 eV are DD-RSH-CAM's by our DFT code for the crystal's own cell, whose atoms were relaxed likewise, but on a k-mesh and with its symmetry kept. That hardly changed the gap. DD-RSH-CAM's share of exact exchange falls from 100% at short range to 13% at long range, which is the inverse of the crystal's electronic permittivity, and is half way between at 0.4 Å.", "At each structure's end our DFT code searched for a lower electronic state, with the net spin free. The atoms were held in that search, so it can miss a state that is lower only once they have moved. For the states that count it found none more than 0.03 eV lower.", "At a charge of 0 the defect was also relaxed from the structure and spin that it has in HSE06, which gave no clearly lower state that it holds tightly.", "With r²SCAN, VASP also relaxed the states that are stable or nearly so in a larger supercell, of 96 atoms whose images lie 13.7 Å apart, and corrected them likewise. That changed their energies by −0.23 eV at +2, −0.09 eV at +1, −0.08 eV at 0, +0.03 eV at −1, −0.07 eV at −2 and −0.18 eV at −3. DD-RSH-CAM wasn't run in that cell, and its energies at those charges are given the same changes. A still larger cell might move a level by up to as much again, either way. Any other charge takes the change of the nearest one that was repeated.", "That puts (+2/+1) 2.20 eV, (+1/0) 1.75 eV, (0/−1) 0.99 eV and (−1/−2) 0.46 eV below HSE06's conduction-band bottom.", "At a charge of +1, it has 4 P at 2.33 Å, where In had 4 P at 2.52 Å. At a charge of +2, with one unpaired electron and 59% of the atoms' spin on one Pt and two P, it has 4 P at 2.33 Å, where In had 4 P at 2.52 Å. At a charge of 0, with three unpaired electrons and 36% of the atoms' spin on one Pt, it has 4 P at 2.37 Å, where In had 4 P at 2.52 Å. At a charge of −1, with two unpaired electrons and 40% of the atoms' spin on one Pt, it has 4 P at 2.36 to 2.39 Å, where In had 4 P at 2.52 Å. At a charge of −2, with one unpaired electron and 43% of the atoms' spin on one Pt, it has 4 P at 2.36 Å, where In had 4 P at 2.52 Å.", "The defect's own relaxation in DD-RSH-CAM gained 0.01 eV at +3, 0.01 eV at +2, 0.01 eV at +1, 0.00 eV at 0, 0.00 eV at −1, 0.00 eV at −2 and 0.00 eV at −3.", "At a charge of −1 the defect can capture a hole from the valence-band top, which frees 1.40 eV. The atoms then move, by 2.9 amu^½ Å in mass-weighted distance, and give 0.29 eV to phonons, so the emission peaks at 1.11 eV. Of that relaxation, 0.06 eV is the correction for the cell's size, mostly for the ions' polarisation beyond it. The motion and its forces are only those within the cell. By the forces that set off that motion, the phonons' mean energy is 34 meV, and so the Huang–Rhys factor is 8.6. That makes the band 0.23 eV wide at half its height in the cold, and 0.31 eV at 300 K. The two states' parabolas cross 1.1 eV up, which is the classical barrier to capture without light. Any error in DD-RSH-CAM's gap passes into these energies. Stiff modes rule the phonons' mean energy, so the Huang–Rhys factor is a lower bound. This isn't the light of a transition within Pt's own d or f shells, which wasn't calculated. This hybrid's light, as it's calculated here, wasn't checked against measurement.", "Where Pt has a partly filled d or f shell, its levels are less sure, since its starting structures and spins come from semilocal functionals, and a hybrid too can misplace such a shell. That near the valence-band top, and at so high a charge, (+2/+1) may not lie in the gap at all, given the error of the correction for the cell's size."]}, "run_times": ["HSE06 single point, with a search for lower states, in our DFT code, 2 runs (48 atoms): 66 to 202 s each on 8 vCPUs (AMD EPYC).", "HSE06 relaxation, with a search for lower states, in our DFT code, 11 runs (48 atoms): 46 to 558 s each on 8 vCPUs (AMD EPYC, Intel Xeon).", "HSE06 band edges of the host in our DFT code (8 atoms): 6 s on 16 vCPUs (AMD EPYC).", "HSE06 relaxation of the host's own cell in our DFT code (8 atoms): 13 s on 8 vCPUs (AMD EPYC).", "HSE06 band edges of the host in our DFT code (8 atoms): 20 s on 8 vCPUs (Intel Xeon).", "DD-RSH-CAM single point, with a search for lower states, in our DFT code, 2 runs (48 atoms): 91 to 153 s each on 8 vCPUs (AMD EPYC).", "DD-RSH-CAM relaxation, with a search for lower states, in our DFT code, 12 runs (48 atoms): 46 to 675 s each on 8 vCPUs (AMD EPYC, Intel Xeon).", "DD-RSH-CAM band edges of the host in our DFT code (8 atoms): 7 s on 16 vCPUs (AMD EPYC).", "DD-RSH-CAM relaxation of the host's own cell in our DFT code (8 atoms): 36 s on 8 vCPUs (Intel Xeon).", "DD-RSH-CAM band edges of the host in our DFT code (8 atoms): 10 s on 8 vCPUs (AMD EPYC).", "HSE06 single point of a reference in our DFT code, 2 runs (1 atoms): 9 to 15 s each on 8 vCPUs (AMD EPYC).", "r²SCAN single point, with a search for lower states, in our DFT code, 6 runs (48 atoms): 36 to 180 s each on 8 vCPUs (AMD EPYC, Intel Xeon).", "r²SCAN single point of a reference in our DFT code, 2 runs (1 atoms): 3 to 4 s each on 8 vCPUs (AMD EPYC).", "G₀W₀ of the host in our DFT code (8 atoms): 10 s on 16 vCPUs (AMD EPYC).", "G₀W₀ of a doped supercell in our DFT code (48 atoms): 34 s on 16 vCPUs (AMD EPYC)."]}